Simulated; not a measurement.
{"formula": "RbLiTeCl6", "space_group": "P312", "property": "band gap", "method": {"name": "HSE06, without phonons or spin–orbit coupling, but for the values that name the coupling", "program": "dft", "known_error": "In our tests on 150 semiconductors to which it gave 1 to 4 eV, HSE06 missed the measured gap by 0.3 eV on average, and was up to about 1 eV too narrow in ionic ones."}, "notes": ["HSE06's band edges were sought on its k-mesh, at points where the ground state's bands lie at or near their edges, and where its own levels pointed to a narrower gap. So a place that symmetry doesn't fix is usually taken from those bands, and is only rough.", "The change that spin–orbit coupling makes to the gap is from HSE06 made self-consistent with it.", "In our tests on 16 gaps under 4 eV, HSE06 with the coupling was 0.2 eV narrower than measured on average, and it can be 1 eV narrower in an ionic crystal.", "Coordinates of k are in the reciprocal axes of the conventional cell."], "values": {"band_gap_eV": 3.87, "gap_type": "indirect, but nearly direct", "valence_top_at": "near k = (0.29, 0.05, 0.5)", "conduction_bottom_at": "near k = (0.33, 0.33, 0.26)", "least_direct_gap_eV": 3.88, "least_direct_gap_at": "near k = (0.33, 0.33, 0.26)", "band_gap_with_spin_orbit_eV": 3.49, "least_direct_gap_with_spin_orbit_eV": 3.5}, "structure": {"cell": {"a": 6.586, "c": 7.219}, "sites": [["Rb", "1a", 0, 0, 0], ["Li", "1d", "1/3", "2/3", 0.5], ["Te", "1f", "2/3", "1/3", 0.5], ["Cl", "6l", 0.3683, -0.0004, 0.7033]], "relaxed_in": "r²SCAN+rVV10", "starting_structure": "a calculated one from the Alexandria database"}, "ground_state": {"method": "r²SCAN+rVV10", "program": "dft", "energy_above_hull_meV_per_atom": 42, "band_gap_eV": 3.31, "band_gap_with_spin_orbit_eV": 2.96, "magnetic_order": "none"}, "run_times": {"this_property": ["HSE06 single point with band energies, 2 runs (9 atoms, 3×3×3 k-mesh): 13 s (bands at 5 k-points) and 24 s (bands at 3 k-points) on 16 vCPUs.", "HSE06+SOC single point with band energies (9 atoms, 3×3×3 k-mesh, bands at 3 k-points): 1.8 min on 16 vCPUs (AMD EPYC).", "Together these used 39 vCPU-minutes."]}}